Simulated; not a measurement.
{"formula": "BeCdSn2As4", "space_group": "I-4", "property": "point defect", "of": {"defect": "Li on Cd's site"}, "method": {"name": "HSE06 supercell at one k-point, with the atoms held where r²SCAN+rVV10 left them after a search in PBEsol, and corrected for its size", "program": "VASP 6.6.1, with our DFT code for the band gap and the permittivities, and pydefect 0.10.1 for the correction"}, "notes": ["Charges from +1 to −1 were calculated, in a supercell of 48 atoms whose images lie 10.9 Å apart. There, at one mean-value k-point, away from Γ, VASP relaxed eight defect structures with PBEsol, and then, with r²SCAN+rVV10, the best at each charge that the defect held. A relaxation stops, often at its first step in the second functional, once it is predicted to gain under 4 meV more in the first or 8 meV in the second, and that gain is counted. One that runs out of steps may have up to 50 meV left. The size correction (after Kumagai and Oba) uses a static permittivity of 13.9 to 14.1 by axis, from our DFT code's perturbation theory with r²SCAN. That functional gives this crystal a direct gap of only 0.51 eV, so the permittivity is a rough one, from a coarse k-mesh that avoids the points of high symmetry.", "Only the nearest neighbours are listed, so longer bonds may be left out.", "A shallow level's depth isn't the hybrid's own, since the model takes its mass and permittivity from the study in r²SCAN.", "The remaining notes are on the crystal's structure and ground state.", "With spin–orbit coupling a gap in r²SCAN+rVV10 is usually too narrow, so it needn't be nearer the real one than the gap without."], "caution": "Some of these results are doubtful; see the notes after them.", "structure": {"cell": {"a": 5.817, "c": 11.733}, "sites": [["Be", "2a", 0, 0, 0], ["Cd", "2c", 0, 0.5, 0.25], ["Sn", "2b", 0, 0, 0.5], ["Sn", "2d", 0, 0.5, 0.75], ["As", "8g", 0.2238, 0.2248, 0.8854]], "relaxed_in": "r²SCAN+rVV10", "starting_structure": "a calculated one from the Open Quantum Materials Database"}, "values": {"host_band_gap_eV": 0.83, "stable_charges": [0, -1], "transition_levels": [{"charges": "0/-1", "above_valence_band_eV": 0.02, "below_conduction_band_eV": 0.81, "kind": "shallow acceptor"}]}, "ground_state": {"method": "r²SCAN+rVV10", "program": "our DFT code", "energy_above_hull_meV_per_atom": 22, "magnetic_order": "none"}, "notes_on_the_results": {"notes": ["VASP then ran HSE06 on two of the defect's structures and on the perfect cell, with the atoms held. Those are the states that were stable in r²SCAN or might become so, and the hybrid hasn't tested any other charge. The valence-band top is the perfect cell's highest level, moved by r²SCAN's step from its k-point to the true top, and the gap of 0.8 eV is HSE06's by our DFT code. These values leave out spin–orbit coupling, which narrows the ground state's gap by 0.10 eV.", "As the Fermi level rises through the gap, the defect's charge goes from 0 to −1. (0/−1) is shallow: no deeper state of its hole was found, and a hydrogen-like model with a calculated band mass of 0.32 free-electron masses binds it by roughly 0.022 eV. No positive state was found to be stable in the gap.", "Counting from the valence-band top, the study from r²SCAN+rVV10's energies, in the same gap, has (0/−1) shallow, about 0.022 eV from the valence-band top by a hydrogen-like model.", "At a charge of −1, it has 4 As at 2.49 Å, where Cd had 4 As at 2.61 Å.", "In HSE06 some of the charge is in a band at a charge of 0, so that state is left out.", "These further numbers aren't settled. A state at a charge of 0 isn't counted, since some of the charge is in a band. If it is counted, then by HSE06's own states, at 0 and −1, (0/−1) lies 0.13 eV inside the valence band. The energy of so spread a hole depends on the cell. At its one k-point, the perfect crystal's highest filled level lies 0.40 eV below the valence-band top, and the hole gains up to 0.11 eV by exchange with itself.", "The remaining notes are on the crystal's structure and ground state.", "In r²SCAN+rVV10, a gap as narrow as this crystal's is often half the real one, or less."], "on_the_method": {"known_error": "Only two deep acceptors' levels were checked, which were 0.06 and 0.13 eV deeper than measured."}}, "run_times": {"this_property": ["Our DFT code, r²SCAN single point, 2 runs (8 atoms): 9 s (4×4×4 k-mesh) and 15 s (200 k-points) on 4 vCPUs (AMD EPYC).", "Our DFT code, r²SCAN single point with band energies, 2 runs (8 atoms, 128 k-points): 10 s (bands at 3 k-points) and 24 s (bands at 97 k-points) on 4 vCPUs (AMD EPYC).", "Our DFT code, HSE06 single point with band energies (8 atoms, 75 k-points, bands at 1 k-point): 44 s on 16 vCPUs (AMD EPYC).", "Our DFT code, r²SCAN single point with band energies (8 atoms, 5×5×5 k-mesh, bands at 4 k-points): 15 s on 4 vCPUs (AMD EPYC).", "Our DFT code, r²SCAN DFPT permittivity and Born charges with their ground state (8 atoms, 4×4×4 k-mesh): 3.2 min on 16 vCPUs (AMD EPYC).", "Our DFT code, r²SCAN DFPT Γ-point phonons with their ground state (8 atoms, 4×4×4 k-mesh): 11 min on 16 vCPUs (AMD EPYC).", "pydefect, finite-size charge corrections, 8 runs: 2 to 3 s each on 4 vCPUs (AMD EPYC), summing to 17 s.", "Its runs, timed or not, include those on the perfect crystal, and the semilocal search for the defect's structures."]}}